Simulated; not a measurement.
{"formula": "NiIrF6", "space_group": "R-3", "property": "lattice thermal conductivity", "of": {"temperature_K": 600}, "method": {"name": "the phonons' Boltzmann equation with three-phonon, four-phonon and isotope scattering but none by spins, and wave-like tunnelling between branches, on forces from r²SCAN+U", "program": "The DFT code, phono3py 4.13 and FourPhonon 1.3, with our own scripts for the force constants", "known_error": "In our test of r²SCAN near 300 K on 7 crystals with such strongly damped phonons, it was typically a factor of 1.4 from the measured value, and mostly too low. None of those was a metal or a magnet, or held hydrogen."}, "notes": ["The crystal is taken as perfectly ordered, and any mixing of its elements on one kind of site, as in a solid solution, would usually lower the conductivity, and greatly if their masses differ widely.", "The conductivity is a mean over directions, for the perfect lattice as it is at 0 K, whether or not that survives to this temperature.", "The force constants were fitted to the forces in 170 randomly displaced supercells, with Born charges found by perturbation theory with PBEsol+U, on the crystal as relaxed in that, with a U of 2.5 eV on Ir and 6.2 eV on Ni.", "The forces are those of the ferromagnetic state that was calculated, at 0 K. Heat that the spins carry is left out, and so is their scattering of phonons. That scattering would lower the lattice's part, above all where the spins are disordered. In our test at 300 K, MnF₂, MnO and MnTe, and NiO and Fe₂O₃ with a U, came out at 0.7 to 1.4 times their measured conductivities, but Cr₂O₃ at 3.4 times.", "The strongest bonds set the cubic forces' share, which says little of a loosely held atom.", "The carriers' medians are weighted by the heat that each mode carries, and that of the free path needn't be the product of the other two. These medians follow whichever modes still carry the heat, so more scattering can raise them.", "Branches are counted from the lowest at each wavevector.", "The phonons' mesh has 1,089 wavevectors, and a listed mode's share of the heat is that of all its equivalent wavevectors together. The modes nearest Γ also stand for the longer waves that the mesh misses, so their shares, and those of the lowest frequencies, depend on the mesh. The four-phonon rates are sampled at random, so the lifetime and share of a mode that is scattered mostly that way can be far off.", "Tunnelling between branches is in the conductivity, and is left out of the shares of the heat and of the medians.", "The heat capacity and the diffusivity too are the vibrations' alone.", "Wavevectors q are in the reciprocal axes of the conventional cell.", "The values leave out spin–orbit coupling.", "The remaining notes are on the crystal's structure and ground state.", "r²SCAN+U can choose the wrong magnetic order, or give one to a crystal that really has none."], "caution": "Some of these results are doubtful; see the notes after them.", "values": {"conductivity_W_per_m_K": 5.0, "conductivity_by_axis_W_per_m_K": {"a": 4.4, "b": 4.4, "c": 6.0}, "isotopically_pure_conductivity_W_per_m_K": 5.0, "conductivity_in_100_nm_grains_W_per_m_K": 4.1, "conductivity_by_axis_within_one_100_nm_grain_W_per_m_K": {"a": 3.7, "b": 3.7, "c": 4.9}, "frequency_below_which_heat_is_carried_in_100_nm_grains_cm-1": {"50%": 68, "90%": 197}, "percent_of_heat_by_the_lowest_three_branches_in_100_nm_grains": 82, "lattice_thermal_diffusivity_mm2_per_s": 1.5, "isochoric_heat_capacity_MJ_per_m3_K": 3.24, "heat_carriers": {"median_free_path_nm": 14, "median_speed_km_per_s": 2.8, "median_lifetime_ps": 5.0, "percent_of_heat_capacity_that_carries_half_the_heat": 2.1}, "frequency_below_which_heat_is_carried_cm-1": {"50%": 61, "90%": 180}, "percent_of_heat_by_frequency_cm-1": {"0 to 50": 41, "50 to 100": 41, "100 to 150": 5, "150 to 200": 5, "200 to 250": 1, "250 to 300": 2, "over 300": 5}, "percent_of_heat_by_branch": {"1": 36, "2": 30, "3": 19, "4": 0, "5": 1, "6": 3, "7 to 24": 11}, "modes_that_carry_the_most_heat": [{"branch": 2, "at": "q = (1/11, 0, 0)", "equivalent_wavevectors": 6, "frequency_cm-1": 17, "speed_km_per_s": 3.4, "lifetime_ps": 41, "percent_of_heat": 4.2}, {"branch": 1, "at": "q = (1/11, 0, 0)", "equivalent_wavevectors": 6, "frequency_cm-1": 16, "speed_km_per_s": 3.7, "lifetime_ps": 30, "percent_of_heat": 3.5}, {"branch": 3, "at": "q = (1/11, 0, 0)", "equivalent_wavevectors": 6, "frequency_cm-1": 27, "speed_km_per_s": 4.4, "lifetime_ps": 15, "percent_of_heat": 2.5}, {"branch": 2, "at": "q = (0, 1/11, 1/3)", "equivalent_wavevectors": 6, "frequency_cm-1": 22, "speed_km_per_s": 2.8, "lifetime_ps": 27, "percent_of_heat": 1.8}, {"branch": 3, "at": "q = (0, 0, 1/3)", "equivalent_wavevectors": 2, "frequency_cm-1": 33, "speed_km_per_s": 4.0, "lifetime_ps": 22, "percent_of_heat": 1.4}, {"branch": 3, "at": "q = (1/11, 0, 1/3)", "equivalent_wavevectors": 6, "frequency_cm-1": 43, "speed_km_per_s": 4.0, "lifetime_ps": 9.9, "percent_of_heat": 1.4}, {"branch": 1, "at": "q = (0, 1/11, 1/3)", "equivalent_wavevectors": 6, "frequency_cm-1": 21, "speed_km_per_s": 2.3, "lifetime_ps": 27, "percent_of_heat": 1.2}, {"branch": 2, "at": "q = (1/11, 1/11, 1/3)", "equivalent_wavevectors": 6, "frequency_cm-1": 33, "speed_km_per_s": 3.2, "lifetime_ps": 16, "percent_of_heat": 1.1}], "heat_capacity_weighted_anharmonic_linewidth_percent_of_frequency": 6.2, "cubic_forces_at_classical_thermal_displacements_percent_of_harmonic": 25, "four_phonon_percent_of_heat_carrying_phonons_scattering": 16, "tunnelling_percent_of_conductivity": 10}, "structure": {"cell": {"a": 4.957, "c": 13.666}, "sites": [["Ni", "3a", 0, 0, 0], ["Ir", "3b", 0, 0, 0.5], ["F", "18f", 0.0082, 0.3559, 0.2499]], "relaxed_in": "r²SCAN+U (U = 2.4 eV on Ni)", "starting_structure": "a calculated one, made by putting other elements into a structure from the Materials Project or the Crystallography Open Database and relaxing it with the learned potential PET-OMat"}, "ground_state": {"method": "r²SCAN+U", "program": "dft", "energy_above_hull_meV_per_atom": 0, "magnetic_order": "ferromagnetic"}, "notes_on_the_results": {"notes": ["The conductivity would be 18% higher without four-phonon scattering, and 1% lower in the relaxation-time approximation.", "Our own correction for the longest sound waves, which phono3py's mesh samples poorly, gives 8% of the conductivity.", "The grains' walls are taken to scatter every phonon. The conductivity in grains includes 0.49 W/(m K) of tunnelling, which was calculated again with the walls' scattering added to the modes' widths. The values by axis within one grain include tunnelling.", "Tunnelling isn't calculated again for the mean values without four-phonon scattering and with one isotope of each element, but is held at 0.49 W/(m K).", "By the fitted force constants, the lowest optical mode at Γ is 147 cm⁻¹, with 100% of its kinetic energy on F; and the lowest mode of the waves that double the cell, at q = (0, 1/2, 1), is 68 cm⁻¹, with 60% of its kinetic energy on Ir, 24% on F and 16% on Ni. A mode can be low because its atoms are heavy, so these shares needn't show which atom is held most loosely.", "At 600 K its phonons are strongly damped. Heat then also shifts their frequencies, which is left out, and can change the value by a third or more.", "A separate calculation of its harmonic spectrum, by frozen waves, found no imaginary mode at its own wavevectors.", "The remaining notes are on the crystal's structure and ground state.", "The crystal has moments on Ir, which has no U, and in our tests on such compounds the gap in r²SCAN+U was typically a third of HSE06's.", "The ground state leaves out spin–orbit coupling, which is strong on Ir, and can change or remove the moments, and with them the order and any gap.", "A further run with spin–orbit coupling ended with markedly other moments than the ground state's, which may or may not be the coupling's doing."]}, "run_times": {"this_property": ["Drawing of randomly displaced supercells: 1 s on 4 vCPUs (AMD EPYC).", "r²SCAN+U single point, 158 runs (spin-polarised): from 11 s (24 atoms, 24 k-points) to 73 s (40 atoms, 50 k-points) on 16 vCPUs (AMD EPYC), summing to 57 min.", "r²SCAN+U single point, 16 runs (24 atoms, 18 k-points, spin-polarised): 27 to 39 s each on 4 vCPUs (AMD EPYC), summing to 8.8 min.", "PBEsol+U single point, 5 runs (8 atoms, spin-polarised): from 5 s (98 k-points) to 12 s (432 k-points) on 4 vCPUs (AMD EPYC), summing to 35 s.", "PBEsol+U search for the lowest filling of the orbitals, 2 runs (8 atoms, 3×3×3 k-mesh, spin-polarised, light settings): 4 to 19 s each on 4 vCPUs (AMD EPYC).", "PBEsol+U relaxation (8 atoms, 98 k-points, spin-polarised, 6 steps): 11 s on 4 vCPUs (AMD EPYC).", "PBEsol+U single point with band energies, 3 runs (8 atoms, 432 k-points, spin-polarised): from 13 s (bands at 15 k-points) to 18 s (bands at 114 k-points) on 4 vCPUs (AMD EPYC), summing to 45 s.", "PBEsol+U DFPT permittivity and Born charges with their ground state (8 atoms, 245 k-points, further k-points of its own for the field's response, spin-polarised): 26 s on 16 vCPUs (AMD EPYC).", "phono3py and FourPhonon, phonon Boltzmann transport with three-phonon scattering and randomly sampled four-phonon processes, after a fit of force constants to given forces (8 atoms, 1,089 three-phonon q-points): 2.9 min on 16 vCPUs (Intel Xeon).", "Together these used 17 vCPU-hours."]}}